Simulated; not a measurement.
{"formula": "Pd3Au3In2", "space_group": "Pmmm", "property": "relaxed structure and formation energy", "method": {"name": "r²SCAN", "program": "dft", "known_error": "On alloys and other crystals with few anions or none in our tests, it missed measured formation enthalpies by 0.05 eV per atom and volumes by 1.5% on average. Its competing phases and elements may have used any of our builds. Put on one zero, their energies agreed within 0.13 meV per atom in nine of ten, but about one magnetic run in fifty ended in another state."}, "notes": ["A learned potential took the relaxation's first steps, and DFT finished it. No distortion of lower symmetry was looked for, except any that an order of spins or orbitals brings, so the crystal may be unstable against one.", "The values with spin–orbit coupling rest on a further run, with no atom moved. All the others leave it out.", "The hull is built from a list of measured and predicted phases of these elements, in the same method. Most of those were relaxed by a learned potential and then loosely by DFT, which in a few left the potential's cell as it was.", "In our tests the cohesive energies of 22 transition metals missed by 0.4 eV per atom on average, and a compound carries its elements' errors in proportion.", "The states at the Fermi level are averaged over about 0.1 eV.", "A label such as Pd1 counts that element's sites, in the structure's order.", "The formation energy is relative to fcc Pd (ferromagnetic in r²SCAN, unlike the real metal; the moments lower that metal by about 10 meV per Pd atom), fcc Au and tetragonal In.", "Our list of phases has no other structure of this formula, so none was compared."], "structure": {"cell": {"a": 4.117, "b": 4.133, "c": 8.004}, "sites": [["Pd", "1a", 0, 0, 0], ["Pd", "1c", 0, 0, 0.5], ["Pd", "1f", 0.5, 0.5, 0], ["Au", "1h", 0.5, 0.5, 0.5], ["Au", "2r", 0, 0.5, 0.2462], ["In", "2s", 0.5, 0, 0.2404]], "relaxed_in": "r²SCAN", "before_relaxation": {"source": "a calculated one from the Alexandria database", "space_group": "Pmmm", "cell": {"a": 4.177, "b": 4.178, "c": 8.049}, "sites": [["Pd", "1a", 0, 0, 0], ["Pd", "1c", 0, 0, 0.5], ["Pd", "1f", 0.5, 0.5, 0], ["Au", "1h", 0.5, 0.5, 0.5], ["Au", "2r", 0, 0.5, 0.2462], ["In", "2s", 0.5, 0, 0.2407]]}}, "values": {"formation_energy_eV_per_atom": -0.393, "energy_above_hull_meV_per_atom": 1, "cohesive_energy_eV_per_atom": 3.81, "band_gap_eV": 0.0, "states_at_fermi_level_per_eV_per_atom": 0.34, "unenhanced_sommerfeld_coefficient_mJ_per_K2_per_mol_of_atoms": 0.79, "density_g_per_cm3": 13.9, "volume_Å3_per_atom": 17.02, "magnetic_order": "none", "formation_energy_with_spin_orbit_eV_per_atom": -0.397, "band_gap_with_spin_orbit_eV": 0.0, "states_at_fermi_level_with_spin_orbit_per_eV_per_atom": 0.34, "dimensions_of_bonding": 3, "is_polar": false, "nearest_neighbours_Å": {"Pd–In": 2.82, "Pd–Au": 2.85, "Au–Au": 2.89}, "neighbours": {"Pd1": "4 In at 2.82 Å, 4 Au at 2.86 Å and 4 Pd at 2.92 Å [cuboctahedron]", "Pd2": "8 Au (4 at 2.90 and 4 at 2.92 Å) and 4 In at 2.92 Å [cuboctahedron]", "Pd3": "4 In at 2.82 Å, 4 Au at 2.85 Å and 4 Pd at 2.92 Å [cuboctahedron]", "Au1": "4 Au at 2.89 Å, 4 Pd at 2.92 Å and 4 In at 2.93 Å [cuboctahedron]", "Au2": "6 Pd (2 at 2.85, 2 at 2.86 and 2 at 2.90 Å), 2 Au at 2.89 Å and 4 In at 2.92 Å [cuboctahedron]", "In": "6 Pd (4 at 2.82 and 2 at 2.92 Å) and 6 Au (4 at 2.92 and 2 at 2.93 Å) [cuboctahedron]"}, "shortest_distances_of_other_pairs_Å": {"In–In": 3.85}, "lowest_mixture_of_other_formulas": [{"formula": "Pd2AuIn", "space_group": "P4/mmm", "share_of_atoms": 0.625, "formation_energy_eV_per_atom": -0.478, "structure_is_from": "OQMD"}, {"formula": "PdAu3In", "space_group": "Cmcm", "share_of_atoms": 0.312, "formation_energy_eV_per_atom": -0.251, "structure_is_from": "Alexandria"}, {"formula": "AuIn", "space_group": "Cmcm", "share_of_atoms": 0.062, "formation_energy_eV_per_atom": -0.28, "structure_is_from": "our own calculations"}], "energy_above_that_mixture_meV_per_atom": 1}, "notes_on_the_results": {"notes": ["The relaxed crystal is itself among the listed phases, one from Alexandria.", "No lower state came from starting with parallel spins."]}, "run_times": {"relaxation_and_ground_state": ["The learned potential PET-MAD, first guess at the structure, which DFT may not use (8 atoms): 13 s on 4 vCPUs (AMD EPYC).", "r²SCAN single point, 5 runs (8 atoms): from 15 s (216 k-points, spin-polarised, light settings) to 42 s (648 k-points) on 4 vCPUs (Intel Xeon), summing to 2.0 min.", "r²SCAN relaxation, 2 runs (8 atoms): 10 s (280 k-points, 8 steps) and 19 s (648 k-points, 6 steps) on 16 vCPUs.", "r²SCAN single point with band energies (8 atoms, 320 k-points, bands at 282 k-points): 15 s on 16 vCPUs (Intel Xeon).", "r²SCAN single point with density of states (8 atoms, 128 k-points, 1,024-point k-mesh for the density of states): 48 s on 4 vCPUs (Intel Xeon).", "r²SCAN+SOC single point with density of states (8 atoms, 128 k-points, 1,024-point k-mesh for the density of states): 63 s on 16 vCPUs (Intel Xeon).", "Together these used 41 vCPU-minutes."]}}